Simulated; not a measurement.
{"formula": "La3WO7", "space_group": "P2_1/m", "property": "lattice thermal conductivity", "of": {"temperature_K": 300}, "method": {"name": "harmonic phonons by finite displacements in r²SCAN+U", "program": "Our DFT code for the forces and phonopy 4.13 for the interpolation, with our own scripts for the force constants and sums", "known_error": "In our tests of r²SCAN, 11 of 136 crystals with a measured structure had an imaginary mode, and in 7 crystals whose lowest mode was at 20i to 73i cm⁻¹, VASP's lay within 9 cm⁻¹ of it."}, "notes": ["Wavevectors q are in the reciprocal axes of the conventional cell.", "The values leave out spin–orbit coupling.", "The remaining notes are on the crystal's structure and ground state.", "The gap in r²SCAN+U may be too narrow, but a U on Mo or W can also open a gap in a crystal that is really a metal.", "The magnetic orders were compared without spin–orbit coupling, which is strong on W, and can change which is lowest.", "r²SCAN+U can choose the wrong magnetic order, or give one to a crystal that really has none.", "A U can give moments to a compound with one d electron that really has none, as it does the metal SrVO₃, and VO₂, whose ions really pair.", "With a U, an order of the d orbitals can distort a crystal far more than it really does."], "caution": "Some of these results are doubtful; see the notes after them.", "structure": {"cell": {"a": 6.674, "b": 7.773, "c": 6.779, "beta": 111.59}, "sites": [["La", "2a", 0, 0, 0], ["La", "2e", 0.0828, 0.25, 0.5278], ["La", "2e", 0.5269, 0.25, 0.0772], ["W", "2d", 0.5, 0, 0.5], ["O", "2e", 0.1501, 0.25, 0.8885], ["O", "2e", 0.4281, 0.25, 0.4345], ["O", "2e", 0.9023, 0.25, 0.1631], ["O", "4f", 0.2007, 0.538, 0.4503], ["O", "4f", 0.4269, 0.5329, 0.1839]], "relaxed_in": "r²SCAN+U (U = 3 eV on W)", "starting_structure": "a calculated one from the Alexandria database"}, "values": {"conductivity_W_per_m_K": null}, "ground_state": {"method": "r²SCAN+U", "program": "our DFT code", "energy_above_hull_meV_per_atom": 10, "magnetic_order": "antiferromagnetic"}, "notes_on_the_results": {"notes": ["No conductivity was calculated, since the Boltzmann equation needs every phonon to be real.", "There are imaginary modes at 1 of the 8 wavevectors that were calculated. The lowest calculated mode is 37i cm⁻¹ at q = (1/2, 0, 0). It has 54% of its kinetic energy on O and 46% on La. O moves furthest. So the crystal would distort at 0 K, unless zero-point motion prevents it. Heat can make such a structure stable, which harmonic phonons can't show.", "Its d or f orbitals are ordered, and how its modes split depends on which of their states the search found.", "The remaining notes are on the crystal's structure and ground state.", "The crystal's relaxation began in space group Cmcm with 22 atoms in the primitive cell, and didn't keep that symmetry.", "The lowest calculated mixture of competing phases rests on the fitted energy of W, with which that metal's compounds are usually off by 0.1 eV for each of its atoms, and seldom by over 0.3. Alloys and other metal-rich compounds of W are left out in r²SCAN+U, and one of them might lower the mixture."]}, "run_times": {"this_property": ["Our DFT code, r²SCAN+U single point, 176 runs (spin-polarised): from 25 s (22 atoms, 64 k-points) to 2.8 min (44 atoms, 32 k-points) on 16 vCPUs (AMD EPYC), summing to 5.2 h.", "Our DFT code, PBEsol+U single point, 2 runs (22 atoms, 36 k-points, spin-polarised): 12 to 16 s each on 16 vCPUs (AMD EPYC).", "Our DFT code, PBEsol+U single point, 2 runs (22 atoms, 16 k-points, spin-polarised, light settings): 14 to 15 s each on 4 vCPUs (AMD EPYC).", "Our DFT code, PBEsol+U search for the lowest filling of the orbitals, 2 runs (22 atoms, 8 k-points, spin-polarised, light settings): 21 s to 1.8 min each on 4 vCPUs (AMD EPYC).", "Our DFT code, PBEsol+U relaxation, 2 runs (22 atoms, spin-polarised): 40 s (120 k-points, 2 steps) and 46 s (36 k-points, 9 steps) on 16 vCPUs (AMD EPYC).", "Our DFT code, PBEsol+U single point with band energies, 2 runs (22 atoms, 120 k-points, spin-polarised): 34 s (bands at 29 k-points) and 61 s (bands at 140 k-points) on 16 vCPUs (AMD EPYC).", "Our DFT code, PBEsol+U DFPT permittivity and Born charges with their ground state (22 atoms, 48 k-points, 240-point k-mesh for the field's response in a reduced basis, spin-polarised): 5.6 min on 32 vCPUs (AMD EPYC).", "phonopy, phonon spectrum and thermal properties from given force constants (22 atoms): 15 s on 4 vCPUs (Intel Xeon).", "phonopy, phonon density of states from given force constants (22 atoms): 4 s on 4 vCPUs (Intel Xeon).", "Together these used 87 vCPU-hours."]}}